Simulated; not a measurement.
{"formula": "GdFeO3", "space_group": "Pnma", "property": "the elastic constants, and the bulk, shear and Young's moduli, in a hybrid", "method": {"name": "small strains in a hybrid, starting from the crystal as relaxed in PBE0", "program": "dft", "run_in": "PBE0", "as_run": ["The DFT code strained the relaxed crystal in PBE0. Its stresses aren't corrected for its coarse k-mesh, since we make no such correction for a magnetic insulator."], "in_general": "The crystal is strained slightly along each independent direction, in the hybrid that relaxed it and its own magnetic order. Each cell's atoms are relaxed on a coarse k-mesh, and r²SCAN's change of stress on a fine one corrects for that, except in a magnetic or correlated insulator, or where a strain nearly closes r²SCAN's gap. The moduli are Hill's means at 0 K. The DFT code relaxes the crystal and each strained cell's atoms, and gives the stresses. Our own scripts combine them and fit the constants."}, "notes": ["The DFT code strained the relaxed crystal in PBE0. Its stresses aren't corrected for its coarse k-mesh, since we make no such correction for a magnetic insulator."], "structure": {"cell": {"a": 5.609, "b": 7.665, "c": 5.343}, "sites": [["Gd", "4c", 0.0636, 0.25, 0.4833], ["Fe", "4a", 0, 0, 0], ["O", "4c", 0.4655, 0.25, 0.6034], ["O", "8d", 0.1993, 0.5539, 0.6979]], "relaxed_in": "PBE0", "starting_structure": "a measured one from the Crystallography Open Database"}, "values": {"bulk_modulus_in_GPa": 193, "shear_modulus_in_GPa": 90, "Young's_modulus_in_GPa": 233}, "notes_on_the_results": {"notes": ["Elastic constants in GPa (atoms relaxed under strains of about 1%, x along a and y in the plane of a and b): C₁₁ = 301, C₁₂ = 143, C₁₃ = 143, C₂₂ = 290, C₂₃ = 132, C₃₃ = 310, C₄₄ = 94.3, C₅₅ = 80.9, C₆₆ = 119.", "A polycrystal, by Hill's mean: bulk modulus 193 GPa, shear modulus 89.7 GPa, Young's modulus 233 GPa, Poisson's ratio 0.30."]}, "run_times": {"this_calculation": ["PBE0 relaxation in a fixed cell for the elastic constants, 7 runs (20 atoms, 24 k-points, spin-polarised): from 11 min (4 steps) to 37 min (9 steps) on 16 vCPUs, summing to 2.3 h."]}}